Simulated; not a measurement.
{"formula": "ZrS2", "space_group": "P-3m1", "property": "point defect", "of": {"defect": "P on S's site"}, "method": {"name": "DD-RSH-CAM supercell at one k-point, with the atoms held where r²SCAN+rVV10 left them after a search in PBEsol, and corrected for its size", "program": "VASP 6.6.1, with our DFT code for the band gap and the permittivities, and pydefect 0.10.1 for the correction", "known_error": "Four deep acceptors' levels were 0.4 to 1.2 eV deeper than measured."}, "notes": ["Charges from +3 to −1 were calculated, in a supercell of 54 atoms whose images lie 11.0 Å apart. There, at one mean-value k-point, away from Γ, VASP relaxed 17 defect structures with PBEsol, and then, with r²SCAN+rVV10, the best at each charge that the defect held. A relaxation stops, often at its first step in the second functional, once it is predicted to gain under 4 meV more in the first or 8 meV in the second, and that gain is counted. One that runs out of steps may have up to 50 meV left. The size correction (after Kumagai and Oba) uses a static permittivity of 6 to 43 by axis.", "The remaining notes are on the crystal's structure and ground state.", "A crystal with this formula and space group has been made, but this one began from another, predicted structure, and needn't have the same arrangement of atoms.", "The gap in r²SCAN+rVV10 is typically 20 to 30% too narrow, by our tests."], "caution": "Some of these results are doubtful; see the notes after them.", "values": {"host_band_gap_eV": 1.85, "stable_charges": [3, -1], "further_charges_may_be_stable": true, "transition_levels": [{"charges": "+3/-1", "above_valence_band_eV": 1.18, "below_conduction_band_eV": 0.67}]}, "structure": {"cell": {"a": 3.674, "c": 5.862}, "sites": [["Zr", "1a", 0, 0, 0], ["S", "2d", "1/3", "2/3", 0.2461]], "relaxed_in": "r²SCAN+rVV10", "starting_structure": "a guess, made by putting other elements into another crystal's structure, and relaxing or resizing it with learned potentials"}, "ground_state": {"method": "r²SCAN+rVV10", "program": "our DFT code", "energy_above_hull_meV_per_atom": 0, "magnetic_order": "none"}, "notes_on_the_results": {"notes": ["VASP then ran DD-RSH-CAM on five of the defect's structures and on the perfect cell, with the atoms held. Those are the states that were stable in r²SCAN or might become so, and the hybrid hasn't tested any other charge. The valence-band top is the perfect cell's highest level, moved by r²SCAN's step from its k-point to the true top, and the gap of 1.8 eV is DD-RSH-CAM's by our DFT code. DD-RSH-CAM's share of exact exchange falls from 100% at short range to 12% at long range, which is the inverse of the crystal's electronic permittivity, and is half way between at 0.4 Å. Where a band edge is made of d levels whose shell isn't full, DD-RSH-CAM's gap can be far too wide: by 1 to 3 eV in the monoxides from MnO to NiO (Liu et al., 2020, J. Phys.: Condens. Matter 32, 015502). In our tests it is 0.7 eV too wide in TiO₂, whose shell is empty, and in LiCoO₂, whose cobalt has no moment, it is 6.5 eV where HSE06 gives 4.2.", "As the Fermi level rises through the gap, the defect's charge goes from +3 to −1. (+3/−1) lies 1.18 eV above the valence-band top and 0.67 eV below the conduction-band bottom. It takes more than one electron at once (negative U), and there the charge +2 lies 0.50 eV higher by a hydrogen-like estimate, +1 lies 1.09 eV higher by a hydrogen-like estimate and 0 lies 0.51 eV higher.", "Counting from the valence-band top, the study from r²SCAN+rVV10's energies, in HSE06's gap of 1.7 eV, has (+3/−1) at 1.00 eV. That puts (+3/−1) 0.67 eV below HSE06's conduction-band bottom.", "At a charge of −1, it has 3 Zr at 2.54 Å, where S had 3 Zr at 2.57 Å. At a charge of +3, it has 2 S at 2.16 to 2.19 Å, where S had 3 Zr at 2.57 Å (of which 3 Zr are now 2.78 to 3.77 Å away), and lies 2.1 Å off the site, and one Zr atom has moved 2.6 Å away from the defect's site.", "No charge more positive than +3 was calculated, though it may reach one, so a level may be missing. At a charge of +3 it has moved so far that it is really an interstitial beside a vacancy. Only the nearest neighbours are listed, so longer bonds may be left out.", "The remaining notes are on the crystal's structure and ground state.", "The crystal's relaxation began in space group P-3m1 with 9 atoms in the primitive cell, and ended within 0.03 Å of a smaller cell in that group."]}, "run_times": {"this_property": ["Our DFT code, r²SCAN DFPT permittivity and Born charges with their ground state (3 atoms, 288 k-points, further k-points of its own for the field's response): 18 s on 4 vCPUs (AMD EPYC).", "Our DFT code, RPA@r²SCAN dielectric matrix at one q-point with its ground state (3 atoms, 9 k-points, 615 empty bands, 150 eV screening cutoff): 2 s on 4 vCPUs (AMD EPYC).", "Our DFT code, DD-RSH-CAM single point (3 atoms, 288 k-points): 8 s on 16 vCPUs (AMD EPYC).", "Our DFT code, DD-RSH-CAM's screened stand-in single point with band energies (3 atoms, 288 k-points, bands at 3 k-points): 19 s on 16 vCPUs (AMD EPYC).", "Our DFT code, r²SCAN single point, 2 runs (3 atoms): 3 s (144 k-points) and 4 s (700 k-points) on 4 vCPUs (AMD EPYC).", "Our DFT code, r²SCAN single point with band energies, 2 runs (3 atoms, 144 k-points): 4 s (bands at 41 k-points) and 6 s (bands at 127 k-points) on 4 vCPUs (AMD EPYC).", "Our DFT code, HSE06 single point with band energies (3 atoms, 288 k-points, bands at 3 k-points): 15 s on 16 vCPUs (Intel Xeon).", "Our DFT code, r²SCAN single point with band energies (3 atoms, 288 k-points, bands at 4 k-points): 4 s on 4 vCPUs (Intel Xeon).", "Our DFT code, r²SCAN DFPT Γ-point phonons, permittivity and Born charges with their ground state (3 atoms, 288 k-points, further k-points of its own for the field's response): 17 s on 4 vCPUs (Intel Xeon).", "pydefect, finite-size charge corrections, 24 runs: 2 to 4 s each on 4 vCPUs, summing to 59 s.", "Its runs, timed or not, include those on the perfect crystal, and the semilocal search for the defect's structures."]}}